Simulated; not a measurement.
{"formula": "Pd5Pt6Bi", "space_group": "Immm", "property": "plasma frequency and Fermi velocity", "method": {"name": "r²SCAN", "program": "The DFT code and BoltzTraP2 26.3.1", "known_error": "In our tests on 28 metals, its plasma frequencies missed the measured ones by 13% in the median and were mostly too high, most of all in the magnets Fe and FeSn, at 1.7 and 2.6 times the measured."}, "notes": ["BoltzTraP2 interpolated the bands from 9837 irreducible k-points. The sums over the Fermi surface are at 300 K, without spin–orbit coupling. The plasma frequency is Drude's, unscreened. All electrons are taken to have one mean free path λ, which isn't calculated. Correlations that make electrons heavier are left out."], "values": {"plasma_frequency_eV": 3.33, "rms_fermi_velocity_1e5_m_per_s": 2.24, "resistivity_times_mean_free_path_1e-16_ohm_m2": 11.3, "lowest_plasma_frequency_eV": 3.1, "highest_plasma_frequency_eV": 3.56, "resistivity_times_mean_free_path_along_best_axis_1e-16_ohm_m2": 10.5, "resistivity_times_mean_free_path_along_worst_axis_1e-16_ohm_m2": 12.7}, "structure": {"cell": {"a": 4.013, "b": 8.132, "c": 11.637}, "sites": [["Pd", "2a", 0, 0, 0], ["Pd", "4i", 0, 0, 0.3348], ["Pd", "4j", 0.5, 0, 0.169], ["Pt", "4h", 0, 0.2652, 0.5], ["Pt", "8l", 0, 0.2449, 0.1694], ["Bi", "2d", 0.5, 0, 0.5]], "relaxed_in": "r²SCAN", "starting_structure": "a calculated one from the Alexandria database"}, "ground_state": {"method": "r²SCAN", "program": "dft", "energy_above_hull_meV_per_atom": 53, "magnetic_order": "none"}, "notes_on_the_results": {"notes": ["The plasma frequency is 3.56 eV along a, 3.30 along b and 3.10 along c, with a root mean square of 3.33. On their own k-mesh, these sums have 1.34 states per eV and atom at the Fermi level.", "The resistivity times λ is 10.5 × 10⁻¹⁶ Ω m² along a, 11.0 along b and 12.7 along c, with a harmonic mean of 11.3."]}, "run_times": {"this_property": ["r²SCAN single point with band energies, 27 runs (12 atoms, 288 k-points): from 7 s (bands at 76 k-points) to 85 s (bands at 636 k-points) on 16 vCPUs, summing to 17 min.", "BoltzTraP2, band interpolation and Boltzmann transport, 4 runs (12 atoms): from 6 s (10 bands, 76 irreducible k-points) to 12 s (11 bands, 1,272 irreducible k-points) on 4 vCPUs (Intel Xeon), summing to 34 s.", "BoltzTraP2, band interpolation and Boltzmann transport, 2 runs (12 atoms, 11 bands): 43 s (3,449 irreducible k-points) and 5.3 min (9,837 irreducible k-points) on 32 vCPUs (AMD EPYC).", "Together these used 7.9 vCPU-hours."]}}